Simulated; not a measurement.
{"formula": "Ag2NiVS4", "space_group": "P-42m", "property": "magnetic ground state among collinear orders", "method": {"name": "r²SCAN", "program": "dft", "known_error": "On insulators without a U in our tests, it told rightly whether a magnet has a net moment or is an antiferromagnet in 124 of 135, missed measured ordered moments by 0.4 μB on average, and gave an order to 9 of 22 that really have none. Its competing phases and elements may have used one too. Put on one zero, their energies agreed within 0.13 meV per atom in nine of ten, but about one magnetic run in fifty ended in another state."}, "notes": ["The moments are spins alone, and a site's is that within a sphere whose radius is about 0.4 of its atom's shortest bond.", "r²SCAN's large moments can open a gap in a chalcogenide or pnictide of Fe, Co or Ni that is really a metal, as FeSe is, though a real gap may also be over twice as wide."], "caution": "Some of these results are doubtful; see the notes after them.", "structure": {"cell": {"a": 5.912, "c": 5.423}, "sites": [["Ag", "2e", 0.5, 0, 0], ["Ni", "1b", 0.5, 0.5, 0.5], ["V", "1d", 0.5, 0.5, 0], ["S", "4n", 0.2902, 0.2902, 0.2521]], "relaxed_in": "r²SCAN", "starting_structure": "a calculated one from the Open Quantum Materials Database"}, "values": {"magnetic_order": "antiferromagnetic", "kind_of_order_is_decided_in_this_method": true, "net_moment_μB_per_formula_unit": 0.0, "site_moments_μB": {"Ni": [0.77, -0.77], "V": [0.31, -0.31, 0.12, -0.12], "S": [0.06, -0.06, 0.04, -0.04]}, "list_of_orders_from_another_structure_or_filling": [{"order": "the ground state's order (spins opposed in all of the Ni–V pairs at 2.71 Å, none of the Ni–Ni pairs at 5.41 Å and all at 5.91 Å)", "energy_meV_per_magnetic_atom": -43}, {"order": "spins opposed in all of the Ni–Ni pairs at 5.41 Å and all at 5.91 Å (0.1 μB on V)", "energy_meV_per_magnetic_atom": -37}, {"order": "spins opposed in all of the Ni–Ni pairs at 5.41 Å and half at 5.91 Å (0.1 μB on V)", "energy_meV_per_magnetic_atom": -36}, {"order": "parallel spins", "energy_meV_per_magnetic_atom": 0}]}, "ground_state": {"method": "r²SCAN", "program": "dft", "energy_above_hull_meV_per_atom": 26}, "notes_on_the_results": {"notes": ["By their coarse meshes of k-points, the list's energies can be several meV off.", "Spins are parallel out to 5.42 Å, and opposed in all of the Ni–Ni pairs at 5.91 Å and in all at 8.02 Å. The spins form alternating (110) layers, 4.2 Å apart.", "This is the lowest state found from 16 collinear starts. The list's distances and energies, per Ni, are from rougher runs with fewer k-points, on the structure to which parallel spins first relaxed. With the two compared states relaxed and with the full k-points, this state lies 12.1 meV per Ni below parallel spins. The list leaves out further states, from −36 up.", "Parallel spins gain 51 meV per Ni on leaving the crystal's symmetry, under which the electrons share a degenerate level's orbitals equally. That comes from filling some of those orbitals rather than others, together with the distortion, and mostly from the filling if the atoms hardly move. The comparison of the orders allows for it.", "In its magnetic order, a distortion shifts atoms by up to 0.05 Å, which is averaged out in the structure that is given.", "The list is from before parallel spins gained 51 meV per Ni, so its differences hold much of that gain, and aren't couplings of the spins."]}}